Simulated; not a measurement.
{"material": "amorphous SiO₂/largely crystalline HfO₂ with an oxide layer of 50% Al and 50% Tc", "family": "dipole layers between amorphous silica and largely crystalline hafnia", "design": {"dopant": "Tc", "codopant": "Al", "share": 50}, "added_cations_1e14_per_cm2": {"Al": 3.63, "Tc": 3.63}, "method": "Learned potentials made this structure. NEP89 quenched the two films, and PET-MAD relaxed them, and then, with every mass set to 25 u, melted the middle of the stack at 5000 K, held it at 3200 K for 4.5 ps, cooled it to 1400 K in 9 ps and then to 100 K, and relaxed it. r²SCAN at 500 eV (PAW, Γ point, dipole correction) then relaxed it for up to 12 steps, towards 0.12 eV/Å. Atoms tagged 0 stayed where the potentials put them, and those tagged 2 moved as one body. The undoped stacks' and crystalline oxides' values were calculated beforehand in the DFT code, with the same PAW files. A threshold shift is the vacuum step of a blank, which is the same stack with a layer of HfO₂, less this stack's. In trials with Tc alone, no chain of bonds joined the silica to the hafnia in 8 of 11 cells. The shift of such a cell is that of two separate faces with the oxide between them, and not of a bonded gate stack.", "check_against_measurements": "This method missed its check: for six elements, differences between mean shifts were 0.32 V off, where 0.25 was allowed and predicting no change gives 0.44. That supports a large change's direction, and not its size. The other quantities are unchecked. Measured with Al alone, in other stacks: +40 mV for each 10¹⁴/cm² (Suarez-Segovia et al., IEEE Electron Device Letters), and +0.12 V for 0.56 nm of its oxide (Zheng et al., IEEE Transactions on Electron Devices, 2022). No measured shift was compared for Tc.", "limits": "There is no silicon channel, gate metal or fixed charge, and the layer was put at the interface by hand. The potentials have no explicit long-range electrostatics. PET-MAD's energies favour large dipoles more than r²SCAN's do, so it probably exaggerates differences between layers. The slab's free faces can set its gap. The melt's height is fixed by an assumed volume for each oxide, which the added thickness mostly repeats.", "note": "This is one small glass. Its step scatters from glass to glass by 0.6 to 1.2 V, depending on the layer, so only the mean of many is a prediction. A state's shares are as the DFT code divides it among the atoms, and another division would give other shares.", "zero_of_the_shifts": "The blank only adds HfO₂ to HfO₂, which should shift nothing, yet its vacuum step lies 0.26 ± 0.05 V from that of the stack with no layer, for an unknown cause. So the zero of these shifts is unsure by about that much, and those from the blank were mostly more negative than the measured ones.", "r2SCAN": {"vacuum_step_hafnia_less_silica_eV": -2.292, "slab_gap_eV": 0.238, "highest_filled_state_shares": {"O": 0.39, "Si": 0.0, "Hf": 0.06, "Al": 0.01, "Tc": 0.54}, "lowest_empty_state_shares": {"O": 0.49, "Si": 0.0, "Hf": 0.02, "Al": 0.0, "Tc": 0.49}, "threshold_shift_V": 1.408, "largest_force_left_eV_per_angstrom": 1.421, "dopants": {"Al": {"effective_coordination_number": 4.07, "oxygen_bond_angstrom": 1.778, "share_of_its_oxygens_on_Si": 0.14, "share_of_its_oxygens_on_Hf": 0.57}, "Tc": {"effective_coordination_number": 3.93, "oxygen_bond_angstrom": 1.745, "share_of_its_oxygens_on_Si": 0.0, "share_of_its_oxygens_on_Hf": 0.53}}, "Si_O_Si_bridges": 46, "oxygens_on_one_Si": 4, "O_O_bonds": 1}, "structure_from_the_learned_potentials": {"cell_angstrom": [10.5, 10.5, 30.0], "elements": "O Si O O O O Si O O O Si O O Si O O Si Si Si O O Si O O O Si Si O Si O O O Si O O Si Si O O Si O Si O Si O O O O Si Si O O Si O O Si O O Si O O O O O O O Si O O O Si O O O Hf O O O O O Hf O O Hf O O Hf O O O Hf O O O Hf O O O Hf O Hf O O O O O O O O O O O Hf O O Hf Hf Hf O O Hf O O Hf Hf Hf Hf Hf Hf Hf O O O Hf Hf Hf O O O O O O Hf O O Al Al O Tc O O O O O Al O O O Al O Tc Tc O O O Tc O O O O O O", "tags": "0100100010110011011101001011001101001001100010000001001000010111011011111122122211121122122121122121112221121222221121222221212221111111211112121111111111111111111111111111", "positions_angstrom": [[7.891, 5.193, 6.157], [9.347, 1.799, 10.233], [6.822, 0.282, 7.886], [1.609, 0.13, 7.837], [2.096, 0.016, 10.332], [0.536, 1.276, 5.715], [8.693, 3.921, 6.821], [8.406, 7.182, 7.858], [3.458, 8.856, 11.714], [0.491, 7.145, 7.75], [8.824, 4.72, 9.934], [7.83, 1.699, 9.696], [2.058, 3.404, 5.207], [9.74, 7.282, 8.796], [9.748, 6.084, 9.921], [7.092, 9.081, 9.818], [4.563, 2.6, 8.095], [2.297, 7.803, 11.241], [3.434, 5.11, 11.366], [7.353, 5.208, 10.447], [5.439, 8.671, 7.59], [10.046, 9.314, 11.002], [3.94, 5.146, 5.068], [1.858, 6.798, 5.477], [3.228, 5.14, 9.741], [4.308, 0.776, 5.766], [6.097, 6.2, 10.813], [9.884, 8.749, 9.479], [6.03, 9.64, 8.74], [7.02, 7.79, 5.684], [6.567, 10.163, 12.234], [3.913, 0.975, 11.826], [7.302, 1.797, 8.152], [10.142, 1.61, 8.844], [4.41, 7.724, 5.322], [0.564, 7.515, 6.154], [7.21, 8.928, 11.45], [9.622, 7.086, 5.526], [4.414, 2.258, 5.018], [4.341, 2.464, 11.3], [9.862, 0.488, 11.103], [1.221, 1.483, 8.639], [6.127, 2.892, 8.193], [3.434, 6.524, 5.804], [4.992, 5.437, 11.71], [3.928, 3.719, 7.141], [5.436, 10.142, 5.409], [4.317, 1.161, 7.358], [8.194, 6.815, 6.277], [3.628, 3.622, 5.552], [8.135, 2.38, 6.868], [2.475, 6.325, 11.935], [0.884, 2.815, 6.136], [3.536, 6.479, 7.414], [1.932, 1.465, 10.116], [1.424, 10.497, 6.215], [8.848, 4.271, 8.381], [2.868, 0.084, 5.479], [5.616, 8.594, 5.973], [9.438, 3.39, 10.747], [0.703, 9.109, 5.896], [6.568, 7.458, 11.72], [3.267, 3.585, 11.87], [4.749, 10.101, 9.666], [10.112, 3.799, 6.047], [4.185, 2.541, 9.664], [3.693, 6.517, 9.004], [1.507, 2.741, 7.652], [5.266, 6.702, 9.476], [7.898, 8.471, 18.187], [3.664, 10.219, 10.862], [2.672, 7.629, 9.647], [4.843, 0.613, 19.528], [6.744, 8.622, 20.855], [10.077, 0.61, 23.453], [8.329, 9.994, 23.166], [10.043, 0.914, 21.359], [6.577, 9.672, 24.978], [8.328, 7.27, 22.974], [8.324, 2.02, 22.966], [10.285, 5.075, 19.497], [4.769, 9.648, 16.043], [1.411, 3.779, 19.333], [4.826, 8.524, 24.555], [9.914, 3.44, 20.822], [8.651, 0.496, 19.234], [1.325, 8.526, 24.558], [1.325, 4.747, 23.168], [0.596, 8.763, 19.119], [4.826, 9.995, 23.163], [8.326, 3.271, 24.552], [6.668, 0.822, 21.169], [8.327, 4.745, 23.166], [10.212, 6.196, 21.247], [8.314, 7.335, 20.936], [3.077, 1.979, 24.922], [3.081, 7.23, 24.931], [6.501, 6.112, 21.312], [6.576, 5.859, 23.457], [2.962, 0.978, 21.082], [0.901, 7.442, 17.632], [8.309, 5.805, 19.561], [4.824, 4.746, 23.167], [6.573, 7.231, 24.926], [6.575, 1.979, 24.92], [3.128, 6.132, 21.352], [0.864, 8.511, 11.565], [4.822, 7.271, 22.971], [9.792, 8.761, 21.063], [4.824, 2.02, 22.966], [10.072, 1.978, 24.925], [1.326, 9.996, 23.165], [3.076, 0.61, 23.451], [1.323, 7.273, 22.976], [3.096, 8.635, 20.792], [8.325, 2.144, 20.839], [8.328, 8.523, 24.557], [3.158, 4.798, 19.81], [3.075, 9.672, 24.978], [1.322, 2.023, 22.968], [4.825, 3.271, 24.552], [10.078, 9.67, 24.982], [10.073, 7.228, 24.934], [1.338, 7.728, 20.884], [10.076, 5.861, 23.46], [1.212, 2.361, 20.87], [1.324, 3.273, 24.554], [6.578, 0.608, 23.45], [3.075, 5.861, 23.459], [6.552, 10.055, 19.414], [7.542, 9.468, 15.562], [4.78, 3.554, 19.375], [6.705, 0.634, 17.513], [6.53, 4.738, 19.621], [4.812, 7.527, 20.767], [4.868, 2.219, 20.883], [6.575, 4.419, 24.98], [10.101, 8.535, 16.363], [8.026, 6.744, 15.896], [8.264, 1.818, 13.28], [4.8, 6.058, 19.336], [10.075, 4.418, 24.982], [4.23, 8.255, 17.182], [3.074, 4.419, 24.982], [10.218, 0.256, 14.45], [10.172, 10.162, 19.96], [6.108, 0.198, 15.866], [3.072, 3.4, 21.24], [2.928, 0.541, 19.139], [6.145, 4.531, 14.714], [5.214, 8.595, 18.909], [3.034, 1.858, 18.141], [8.875, 1.894, 16.288], [6.6, 4.683, 17.485], [6.459, 1.272, 12.925], [6.636, 3.378, 21.143], [0.064, 2.92, 14.266], [1.014, 0.81, 19.439], [8.104, 1.647, 17.84], [1.574, 6.354, 19.37], [5.525, 5.08, 16.162], [8.37, 8.256, 16.506], [2.591, 7.233, 16.76], [5.326, 6.842, 16.154], [10.224, 5.891, 17.678], [9.439, 1.73, 14.563], [4.034, 4.361, 16.463], [2.858, 9.627, 18.082], [8.783, 8.783, 11.857], [5.828, 2.544, 11.902], [6.088, 1.294, 14.608], [7.925, 2.985, 18.961]]}, "structure_after_r2SCAN": {"cell_angstrom": [10.5, 10.5, 30.0], "elements": "O Si O O O O Si O O O Si O O Si O O Si Si Si O O Si O O O Si Si O Si O O O Si O O Si Si O O Si O Si O Si O O O O Si Si O O Si O O Si O O Si O O O O O O O Si O O O Si O O O Hf O O O O O Hf O O Hf O O Hf O O O Hf O O O Hf O O O Hf O Hf O O O O O O O O O O O Hf O O Hf Hf Hf O O Hf O O Hf Hf Hf Hf Hf Hf Hf O O O Hf Hf Hf O O O O O O Hf O O Al Al O Tc O O O O O Al O O O Al O Tc Tc O O O Tc O O O O O O", "tags": "0100100010110011011101001011001101001001100010000001001000010111011011111122122211121122122121122121112221121222221121222221212221111111211112121111111111111111111111111111", "positions_angstrom": [[7.891, 5.193, 6.157], [9.338, 1.804, 10.237], [6.822, 0.282, 7.886], [1.609, 0.13, 7.837], [2.102, 0.028, 10.347], [0.536, 1.276, 5.715], [8.693, 3.921, 6.821], [8.406, 7.182, 7.858], [3.454, 8.878, 11.737], [0.491, 7.145, 7.75], [8.822, 4.718, 9.93], [7.827, 1.696, 9.695], [2.058, 3.404, 5.207], [9.74, 7.282, 8.796], [9.738, 6.089, 9.926], [7.094, 9.026, 9.78], [4.563, 2.6, 8.095], [2.292, 7.828, 11.252], [3.4, 5.13, 11.365], [7.337, 5.177, 10.424], [5.439, 8.671, 7.59], [10.03, 9.323, 11.005], [3.94, 5.146, 5.068], [1.858, 6.798, 5.477], [3.176, 5.165, 9.747], [4.308, 0.776, 5.766], [6.088, 6.166, 10.785], [9.878, 8.749, 9.486], [6.03, 9.64, 8.74], [7.02, 7.79, 5.684], [6.457, 10.088, 12.138], [3.944, 0.987, 11.822], [7.302, 1.797, 8.152], [10.148, 1.61, 8.86], [4.41, 7.724, 5.322], [0.564, 7.515, 6.154], [7.192, 8.882, 11.406], [9.622, 7.086, 5.526], [4.414, 2.258, 5.018], [4.304, 2.509, 11.283], [9.847, 0.494, 11.113], [1.221, 1.483, 8.639], [6.127, 2.892, 8.193], [3.434, 6.524, 5.804], [4.968, 5.424, 11.688], [3.928, 3.719, 7.141], [5.436, 10.142, 5.409], [4.317, 1.161, 7.358], [8.194, 6.815, 6.277], [3.628, 3.622, 5.552], [8.135, 2.38, 6.868], [2.474, 6.356, 11.964], [0.884, 2.815, 6.136], [3.536, 6.479, 7.414], [1.956, 1.469, 10.111], [1.424, 10.497, 6.215], [8.848, 4.271, 8.381], [2.868, 0.084, 5.479], [5.616, 8.594, 5.973], [9.428, 3.391, 10.748], [0.703, 9.109, 5.896], [6.584, 7.405, 11.701], [3.223, 3.604, 11.86], [4.756, 10.109, 9.67], [10.112, 3.799, 6.047], [4.166, 2.577, 9.66], [3.675, 6.525, 9.0], [1.507, 2.741, 7.652], [5.25, 6.682, 9.464], [6.422, 7.722, 17.616], [3.672, 10.223, 10.859], [2.681, 7.658, 9.662], [3.403, 0.038, 18.931], [5.284, 7.939, 20.244], [8.627, -0.035, 22.892], [6.879, 9.348, 22.605], [8.591, 0.271, 20.84], [5.127, 9.026, 24.417], [6.878, 6.625, 22.413], [6.874, 1.375, 22.406], [8.874, 4.468, 18.85], [3.336, 9.378, 15.36], [-0.059, 3.151, 18.733], [3.376, 7.879, 23.994], [8.452, 2.778, 20.197], [7.161, -0.194, 18.802], [-0.124, 7.881, 23.998], [-0.125, 4.102, 22.608], [-1.01, 8.041, 18.622], [3.376, 9.349, 22.603], [6.876, 2.626, 23.992], [5.185, 0.159, 20.652], [6.877, 4.1, 22.606], [8.79, 5.54, 20.644], [6.89, 6.687, 20.37], [1.627, 1.334, 24.361], [1.631, 6.585, 24.37], [5.113, 5.459, 20.791], [5.126, 5.214, 22.897], [1.525, 0.314, 20.547], [-0.464, 6.918, 17.038], [6.877, 5.158, 18.971], [3.374, 4.101, 22.606], [5.123, 6.586, 24.365], [5.125, 1.334, 24.36], [1.668, 5.479, 20.757], [0.856, 8.53, 11.572], [3.372, 6.626, 22.41], [8.343, 8.12, 20.64], [3.374, 1.375, 22.406], [8.623, 1.332, 24.364], [-0.124, 9.35, 22.605], [1.626, -0.035, 22.891], [-0.127, 6.628, 22.415], [1.636, 8.0, 20.222], [6.88, 1.486, 20.305], [6.878, 7.878, 23.996], [1.732, 4.158, 19.124], [1.625, 9.027, 24.418], [-0.127, 1.377, 22.408], [3.375, 2.626, 23.992], [8.628, 9.025, 24.421], [8.624, 6.583, 24.374], [-0.101, 7.057, 20.317], [8.626, 5.216, 22.9], [-0.236, 1.706, 20.269], [-0.126, 2.628, 23.994], [5.128, -0.037, 22.89], [1.625, 5.216, 22.898], [5.046, 9.419, 18.857], [6.006, 8.664, 15.016], [3.403, 2.912, 18.847], [5.384, -0.088, 16.989], [5.121, 4.079, 19.141], [3.34, 6.901, 20.189], [3.413, 1.571, 20.328], [5.125, 3.774, 24.419], [8.58, 7.88, 15.796], [6.556, 5.978, 15.35], [7.906, 1.637, 13.445], [3.447, 5.421, 18.843], [8.625, 3.773, 24.422], [2.618, 8.057, 16.545], [1.624, 3.774, 24.421], [9.893, -0.059, 14.435], [8.704, 9.486, 19.48], [4.856, -0.35, 15.298], [1.612, 2.748, 20.579], [1.434, 0.022, 18.564], [3.658, 3.958, 14.517], [3.67, 8.024, 18.293], [1.552, 1.223, 17.45], [8.065, 1.084, 16.276], [4.959, 4.035, 16.943], [6.137, 1.144, 12.848], [5.206, 2.725, 20.654], [-0.47, 2.609, 14.956], [-0.506, 0.128, 18.903], [6.736, 0.94, 17.386], [0.192, 5.756, 18.731], [3.605, 4.641, 16.055], [6.876, 7.495, 15.953], [1.16, 6.811, 16.012], [3.797, 6.358, 15.93], [8.818, 5.356, 17.074], [8.989, 1.308, 14.758], [2.113, 4.203, 16.845], [1.105, 8.987, 17.482], [8.757, 8.8, 11.854], [5.783, 2.578, 11.902], [5.464, 0.923, 14.427], [6.409, 2.307, 18.422]]}, "run_times": ["melt and quench of 2 cells with the learned potential PET-MAD, 64 runs (172 atoms): 3,551 to 6,414 s each on 4 vCPUs (AMD EPYC, Intel Xeon).", "r²SCAN relaxation, 128 runs (172 atoms): 168 to 1,793 s each on 16 vCPUs (AMD EPYC, Intel Xeon).", "HSE06 single point, 2 runs (172 atoms): 1,101 to 1,253 s each on 16 vCPUs (AMD EPYC, Intel Xeon)."]}